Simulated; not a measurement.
{"subject": "A step of wet etching: the Si–H bond of SiH(SiH₃)₂–H, attacked in water by HF₂⁻, with no further water molecules", "context": "The cluster is a free molecule that stands for one site of silicon, with no lattice to hold it. The etchant is met in buffered and dilute HF. Clusters and etchants are crossed systematically, so this needn't be a workable etch, and one step's rate isn't a film's etch rate.", "cluster_smiles": "[SiH3][SiH:1]([SiH3])[H:2]", "etchant_smiles": "[F-:3].F", "numbered_atoms": "1 is the centre, 2 leaves it, and 3 or an atom like it attacks. Protons on N, O, S and halogens are free to move, so the names are of the starting forms.", "total_charge": -1, "method": {"search": "A learned potential (OrbMol-v2), with a correction for the solvent that we fitted to DFT, searched at random for the complexes, intermediates and saddles, with protons passing directly or by way of the other molecules. It kept only paths on which the named etchant breaks the named bond, though a water may bind the centre too, and which leave the cluster's other bonds whole. So an attack by another of the molecules, on another bond or on a capping group may be faster. Most of that search ran on a quicker network that we taught to copy the potential, which then refined the lowest. All structures are closed shells, so no path by way of radicals, or of the solid's own electrons and holes, was searched.", "structures_and_vibrations": "B3LYP-D4 in PySCF, in a C-PCM continuum of water with SMD's radii (but at least 2 Å for metals), then converged the lowest candidates, followed each saddle downhill to both its ends by relaxations in short steps, and gave the vibrations, by differences of its forces. Its basis is def2-SVP on H to F, and def2-TZVP on heavier atoms without the main groups' f functions, with diffuse functions on N, chalcogens and halogens. Every structure, vibration and energy here is from DFT or beyond. ", "energies": "Final energies are single points by PySCF, in the def2-TZVPD basis with density fitting, in SMD's continuum of water at 25 °C, with SMD18's radii for Br and I and at least 2 Å for each metal. Elements past Kr have def2's scalar-relativistic core potentials, and there is no other relativity, no spin–orbit coupling and no counterpoise correction. The second continuum is C-PCM, with 1.2 times the van der Waals radii (1.32 Å for H, and at least 2.4 Å for metals) and no surface tensions. The values in a vacuum are on the same structures. There most ions with two or more negative charges don't bind their last electrons, which only the basis holds in. CCSD(T) is a composite estimate of its basis limit in a vacuum, with ωB97M-V's solvation energy added: Hartree–Fock in quadruple zeta, MP2's correlation extrapolated from triple and quadruple zeta (both by PySCF), and Psi4's DLPNO-CCSD(T) less its local MP2 in triple zeta, with its normal cut-offs, but for a tight one on pairs and looser ones on triples. The bases are jun-cc-pV(n+d)Z for H, B to F and Al to Cl, cc-pwCVnZ for the d block, and aug-cc-pwCVnZ less its highest diffuse shell for the heavier p block, with core potentials from Cu on. The d block's outer cores and the heavier p block's d shells are correlated, and other cores are frozen. On 14 small reactions of ours, the local approximation was 0.014 eV (0.6% of their mean size) from canonical CCSD(T) on average, and at most 0.04 eV (3%), and bound every complex a little too weakly.", "charges_and_bond_orders": "Charges, Wiberg's bond orders (both in intrinsic atomic orbitals) and frontier levels are ωB97M-V's in SMD. Atoms are numbered by their lines in that point's own structure, and angles are in degrees.", "free_energies": "A free energy adds to each method's energy the zero-point and thermal terms of a rigid rotor and harmonic oscillator, with Grimme's free-rotor entropy for soft modes, at 1 mol/L. Each state is the lowest arrangement that was found for it, with no symmetry number or entropy of conformers, so values are for one bond. Changes of conformer and of hydrogen bonds, the moves of protons away from an intermediate's centre or within the reactants' and products' complexes, and a metal's uptake of water are all taken to be fast.", "barriers_and_rates": "The barrier is the largest rise in free energy along the path, from the separate reactants, their complex, or any intermediate that is reached before that rise's top. B3LYP-D4, with estimated thermal terms, judges which minima off the path are so reached. But where such a minimum seemed deep enough to raise the barrier, and its way in lay within about 30 kJ/mol of that top, ωB97M-V at 25 °C settles it for all methods. Every method's barrier is along the path that is lowest by ωB97M-V, which needn't be its own lowest. Rates are Eyring's, with no tunnelling or recrossing. The continuum is that of pure water at 25 °C at every temperature, which is a rough stand-in for a hot or concentrated bath, and its own entropy is counted in the energy. Bringing molecules together costs a gas's entropy here, so a barrier from the separate reactants probably grows too fast with temperature, by roughly 15 kJ/mol in 100 K, and these rates give no reliable activation energy."}, "known_errors": "These calculations missed their check against measurements, in every method. On 31 measured rates of molecules in water, ωB97M-V's barriers are 13 kJ/mol (17%) off on average, which is over a hundredfold in rate. It orders 49 of 53 clearly different pairs of molecules' rates rightly, but its differences are about as far off as the measured ones are large. Against 19 etch rates of Si, Ge and their compounds, each taken as one site's barrier, it's 27 kJ/mol (30%) off, and orders only 16 of 21 clear pairs rightly, so it doesn't predict selectivities. Its 22 activation energies are 30 kJ/mol (51%) too low on average. No molecule tested an oxidation, fluoride's attack on Si, or any bond of Si or Ge but Si–O, and nothing tested HfO₂, ZrO₂, a low-k film or any III–V compound but AlN. For Si–Si and Si–H bonds, ωB97M-V's barriers are 4 kJ/mol (5%) off on average against five etch rates of silicon, in baths with no oxidant. The continuum alone hydrates a small ion too weakly, so with few waters the separate reactants lie too high, by tens of kJ/mol where there are none, and the levels above them are too low. The barrier can still be much higher, with so little water to carry a proton or hydrate the group that leaves. In our own tests, three new searches in place of the one, with an earlier and less thorough way of following them up, moved 102 barriers by 4 kJ/mol (6%) on average, 13 of them by over 10, and by at most 26. Converging and vibrating the structures again in a triple-zeta basis on every atom moved 21 smaller cases' barriers by 1.2 kJ/mol (1.4%) on average, and by at most 4. The forces leave out the grid's response. Adding it, on a finer grid, moved 34 structures' free energies by 0.3 kJ/mol on average (0.4% of a typical barrier), and by at most 3.", "separate_reactants": {"about": "The zero of every level is the cluster alone at 1 mol/L, and the etchant together with its waters at 1 mol/L, each in the continuum.", "cluster": {"centre": "Si2", "centre's_charge": 0.2, "centre's_neighbours": [{"atoms": "Si2–H7", "group": "H, which leaves", "length_ang": 1.489, "bond_order": 0.96, "charge": -0.11}, {"atoms": "Si2–Si1", "group": "SiH₃", "length_ang": 2.347, "bond_order": 1.01, "charge": 0.4, "angle_from_the_leaving_atom": 110}, {"atoms": "Si2–Si3", "group": "SiH₃", "length_ang": 2.348, "bond_order": 1.01, "charge": 0.4, "angle_from_the_leaving_atom": 110}, {"atoms": "Si2–H8", "group": "H", "length_ang": 1.489, "bond_order": 0.96, "charge": -0.11, "angle_from_the_leaving_atom": 108}], "highest_filled_eV": -9.796, "lowest_empty_eV": 1.121}, "etchant_with_its_waters": {"molecules": "HF₂⁻", "highest_filled_eV": -11.583}}, "mechanism": "associative: the centre takes a new group, and the bond breaks afterwards", "lowest_path_found": [{"point": "the reactants' complex", "molecules": "Si₃H₈ + HF₂⁻", "free_energy_at_25_C_kJ_per_mol": {"ωB97M-V": 23.1, "PBE0-D3(BJ)": 29.8, "r²SCAN-D4": 23.0, "LC-ωPBE-D3(BJ)": 29.4, "CCSD(T)": 27.4, "ωB97M-V in C-PCM": 24.7}, "energy_without_thermal_terms_by_ωB97M-V_kJ_per_mol": -14.2, "centre": "Si2", "centre's_charge": 0.21, "centre's_neighbours": [{"atoms": "Si2–H4", "group": "H, which leaves", "length_ang": 1.488, "bond_order": 0.96, "charge": -0.12}, {"atoms": "Si2–Si1", "group": "SiH₃", "length_ang": 2.346, "bond_order": 1.0, "charge": 0.41, "angle_from_the_leaving_atom": 110}, {"atoms": "Si2–Si3", "group": "SiH₃", "length_ang": 2.345, "bond_order": 1.0, "charge": 0.41, "angle_from_the_leaving_atom": 110}, {"atoms": "Si2–H10", "group": "H", "length_ang": 1.494, "bond_order": 0.94, "charge": -0.14, "angle_from_the_leaving_atom": 106}]}, {"point": "saddle 1", "what": "Between the two ends of its descents, Si2–F6 forms.", "unstable_mode_per_cm": "92i", "that_mode_mostly_changes": ["Si2–F6"], "free_energy_at_25_C_kJ_per_mol": {"ωB97M-V": 75.1, "PBE0-D3(BJ)": 83.4, "r²SCAN-D4": 78.9, "LC-ωPBE-D3(BJ)": 91.0, "CCSD(T)": 79.4, "ωB97M-V in C-PCM": 77.4}, "energy_without_thermal_terms_by_ωB97M-V_kJ_per_mol": 36.0, "centre": "Si2", "centre's_charge": 0.48, "centre's_neighbours": [{"atoms": "Si2–H4", "group": "H, which leaves", "length_ang": 1.497, "bond_order": 0.9, "charge": -0.17}, {"atoms": "Si2–Si1", "group": "SiH₃", "length_ang": 2.343, "bond_order": 0.96, "charge": 0.35, "angle_from_the_leaving_atom": 121}, {"atoms": "Si2–Si3", "group": "SiH₃", "length_ang": 2.346, "bond_order": 0.97, "charge": 0.34, "angle_from_the_leaving_atom": 121}, {"atoms": "Si2–F6", "group": "F", "length_ang": 1.817, "bond_order": 0.31, "charge": -0.72, "hydrogen_bonds_accepted": 0, "angle_from_the_leaving_atom": 89}, {"atoms": "Si2–H10", "group": "H", "length_ang": 1.589, "bond_order": 0.73, "charge": -0.3, "angle_from_the_leaving_atom": 91}]}, {"point": "intermediate 1", "what": "an adduct", "molecules": "Si₃H₈F⁻ + HF", "free_energy_at_25_C_kJ_per_mol": {"ωB97M-V": 50.1, "PBE0-D3(BJ)": 51.4, "r²SCAN-D4": 44.2, "LC-ωPBE-D3(BJ)": 60.9, "CCSD(T)": 55.8, "ωB97M-V in C-PCM": 50.7}, "energy_without_thermal_terms_by_ωB97M-V_kJ_per_mol": 13.4, "centre": "Si2", "centre's_charge": 0.56, "centre's_neighbours": [{"atoms": "Si2–H4", "group": "H, which leaves", "length_ang": 1.677, "bond_order": 0.53, "charge": -0.31}, {"atoms": "Si2–Si1", "group": "SiH₃", "length_ang": 2.341, "bond_order": 0.96, "charge": 0.35, "angle_from_the_leaving_atom": 82}, {"atoms": "Si2–Si3", "group": "SiH₃", "length_ang": 2.341, "bond_order": 0.96, "charge": 0.35, "angle_from_the_leaving_atom": 82}, {"atoms": "Si2–F5", "group": "F", "length_ang": 1.762, "bond_order": 0.38, "charge": -0.69, "hydrogen_bonds_accepted": 0, "angle_from_the_leaving_atom": 179}, {"atoms": "Si2–H10", "group": "H", "length_ang": 1.49, "bond_order": 0.91, "charge": -0.17, "angle_from_the_leaving_atom": 89}], "imaginary_modes_counted_as_real_per_cm": ["6i"]}, {"point": "saddle 2", "what": "Between the two ends of its descents, Si2–H4 breaks and H14 moves from F6 to H4.", "unstable_mode_per_cm": "347i", "that_mode_mostly_changes": ["F6–H14", "Si2–H4"], "free_energy_at_25_C_kJ_per_mol": {"ωB97M-V": 65.2, "PBE0-D3(BJ)": 66.4, "r²SCAN-D4": 54.6, "LC-ωPBE-D3(BJ)": 73.4, "CCSD(T)": 76.6, "ωB97M-V in C-PCM": 66.7}, "energy_without_thermal_terms_by_ωB97M-V_kJ_per_mol": 30.9, "centre": "Si2", "centre's_charge": 0.66, "centre's_neighbours": [{"atoms": "Si2–H4", "group": "H₂, which leaves", "length_ang": 2.03, "bond_order": 0.2, "charge": -0.26}, {"atoms": "Si2–Si1", "group": "SiH₃", "length_ang": 2.342, "bond_order": 0.97, "charge": 0.37, "angle_from_the_leaving_atom": 75}, {"atoms": "Si2–Si3", "group": "SiH₃", "length_ang": 2.343, "bond_order": 0.97, "charge": 0.37, "angle_from_the_leaving_atom": 75}, {"atoms": "Si2–F5", "group": "F", "length_ang": 1.689, "bond_order": 0.5, "charge": -0.64, "hydrogen_bonds_accepted": 0, "angle_from_the_leaving_atom": 177}, {"atoms": "Si2–H10", "group": "H", "length_ang": 1.482, "bond_order": 0.92, "charge": -0.15, "angle_from_the_leaving_atom": 83}], "other_changing_bonds": [{"atoms": "H4–H14", "length_ang": 0.934, "bond_order": 0.56}, {"atoms": "F6–H14", "length_ang": 1.277, "bond_order": 0.29}]}, {"point": "the products' complex", "molecules": "Si₃H₇F₂⁻ + H₂", "free_energy_at_25_C_kJ_per_mol": {"ωB97M-V": -61.0, "PBE0-D3(BJ)": -37.8, "r²SCAN-D4": -55.3, "LC-ωPBE-D3(BJ)": -44.2, "CCSD(T)": -53.2, "ωB97M-V in C-PCM": -61.6}, "energy_without_thermal_terms_by_ωB97M-V_kJ_per_mol": -84.9, "centre": "Si2", "centre's_charge": 0.84, "centre's_neighbours": [{"atoms": "Si2–H4", "group": "H₂, which leaves", "length_ang": 3.59, "bond_order": 0, "charge": 0.0}, {"atoms": "Si2–Si1", "group": "SiH₃", "length_ang": 2.354, "bond_order": 0.94, "charge": 0.32}, {"atoms": "Si2–Si3", "group": "SiH₃", "length_ang": 2.354, "bond_order": 0.94, "charge": 0.32}, {"atoms": "Si2–F5", "group": "F", "length_ang": 1.82, "bond_order": 0.38, "charge": -0.7, "hydrogen_bonds_accepted": 0}, {"atoms": "Si2–F6", "group": "F", "length_ang": 1.781, "bond_order": 0.41, "charge": -0.69, "hydrogen_bonds_accepted": 0}, {"atoms": "Si2–H10", "group": "H", "length_ang": 1.492, "bond_order": 0.9, "charge": -0.19}]}], "barrier": {"at_25_C_kJ_per_mol": {"ωB97M-V": 75.1, "PBE0-D3(BJ)": 83.4, "r²SCAN-D4": 78.9, "LC-ωPBE-D3(BJ)": 91.0, "CCSD(T)": 79.4, "ωB97M-V in C-PCM": 77.4}, "range_over_the_methods_kJ_per_mol": 15.9, "that_range_as_percent_of_ωB97M-V's_barrier": 21, "by_ωB97M-V_it_runs": "from the separate reactants to saddle 1", "its_parts_by_ωB97M-V_kJ_per_mol": {"energy_in_a_vacuum": -62.6, "the_continuum": 98.6, "zero_point_energy": 4.2, "thermal_enthalpy": 2.5, "minus_T_times_entropy": 32.4}, "the_same_rise_by_the_structures'_B3LYP-D4_kJ_per_mol": 104.1}, "rates": [{"celsius": 25, "barrier_by_ωB97M-V_kJ_per_mol": 75.1, "log10_of_the_rate_per_second_with_1_mol_per_L_of_etchant": {"ωB97M-V": -0.4, "PBE0-D3(BJ)": -1.8, "r²SCAN-D4": -1.0, "LC-ωPBE-D3(BJ)": -3.1, "CCSD(T)": -1.1, "ωB97M-V in C-PCM": -0.8}, "log10_of_the_dilute_rate_constant_from_the_separate_reactants_by_ωB97M-V_L_per_mol_s": -0.4}, {"celsius": 80, "barrier_by_ωB97M-V_kJ_per_mol": 81.2, "log10_of_the_rate_per_second_with_1_mol_per_L_of_etchant": {"ωB97M-V": 0.9, "PBE0-D3(BJ)": -0.4, "r²SCAN-D4": 0.3, "LC-ωPBE-D3(BJ)": -1.5, "CCSD(T)": 0.2, "ωB97M-V in C-PCM": 0.5}}], "net_reaction": {"about": "That bond's reaction with the neutral reagent, between separate molecules in the continuum with no explicit water, each at 1 mol/L but for water, which is pure. Against eight measured equilibria, ωB97M-V's net reactions are 28 kJ/mol (109%) too favourable for the four in which HF replaces a borate's OH, and 6 (47%) off on average for the rest. Against the NBS tables (Wagman et al., J. Phys. Chem. Ref. Data 11, Suppl. 2, 1982), ωB97M-V in SMD hydrates a lone HF 14 kJ/mol (43%) too weakly, and a water 4 kJ/mol (16%) too strongly, which by itself makes the side with HF too high.", "smiles": "F + [SiH3][SiH2][SiH3] >> F[SiH]([SiH3])[SiH3] + [H][H]", "free_energy_at_25_C_kJ_per_mol": {"ωB97M-V": -73.3, "PBE0-D3(BJ)": -63.7, "r²SCAN-D4": -78.0, "LC-ωPBE-D3(BJ)": -67.9, "CCSD(T)": -70.8, "ωB97M-V in C-PCM": -77.9}, "energy_without_thermal_terms_by_ωB97M-V_kJ_per_mol": -69.1}, "starts_in_the_search": 12549, "series": ["Si–H, with H or SiH₃ on the centre, in which what changes is the number of SiH₃ groups on the centre", "MH–H with two M′H₃ groups, in which what changes is the elements M and M′", "SiH(SiH₃)₂–H with each etchant"], "structures_ang": {"the separate cluster": ["Si 0.111 -1.782 0.814", "Si -0.860 0.305 0.353", "Si 0.521 1.559 -1.073", "H 0.327 -2.533 -0.451", "H 1.427 -1.596 1.481", "H -0.759 -2.597 1.703", "H -2.189 0.105 -0.289", "H -1.071 1.049 1.626", "H -0.070 2.893 -1.359", "H 0.709 0.839 -2.360", "H 1.854 1.757 -0.445"], "the reactants' complex": ["Si -1.437 0.704 1.233", "Si 0.122 -0.972 0.723", "Si 0.231 -1.398 -1.581", "H 1.466 -0.595 1.238", "F 0.625 1.480 -0.834", "F 2.396 2.402 0.276", "H -2.383 0.231 2.286", "H -2.258 1.062 0.048", "H -0.784 1.930 1.760", "H -0.256 -2.229 1.438", "H 1.554 -1.037 -2.152", "H 0.027 -2.852 -1.851", "H -0.832 -0.672 -2.321", "H 1.531 1.947 -0.263"], "saddle 1": ["Si 1.699 -0.576 0.100", "Si -0.138 0.394 -0.984", "Si -1.536 1.763 0.309", "H -0.332 0.253 -2.462", "F -0.439 -3.571 1.125", "F -1.164 -1.088 -0.751", "H 2.176 0.288 1.219", "H 1.493 -1.931 0.722", "H 2.868 -0.765 -0.810", "H 0.782 1.673 -1.189", "H -2.077 2.893 -0.507", "H -2.719 1.132 0.971", "H -0.737 2.399 1.399", "H 0.124 -2.863 0.857"], "intermediate 1": ["Si 1.347 0.031 -1.675", "Si -0.189 -0.789 -0.109", "Si -1.971 0.599 0.506", "H 0.662 0.240 0.905", "F -1.089 -1.843 -1.198", "F 1.722 -0.023 2.853", "H 2.742 -0.322 -1.277", "H 1.280 1.521 -1.701", "H 1.177 -0.433 -3.084", "H 0.199 -1.924 0.775", "H -1.622 2.018 0.204", "H -3.284 0.329 -0.154", "H -2.212 0.526 1.977", "H 1.238 0.069 1.976"], "saddle 2": ["Si -1.784 0.997 -0.444", "Si 0.041 0.400 0.897", "Si 2.095 0.170 -0.204", "H -0.202 -1.159 -0.380", "F 0.262 1.747 1.892", "F -0.804 -3.225 0.123", "H -1.392 0.963 -1.879", "H -2.918 0.054 -0.250", "H -2.283 2.370 -0.144", "H -0.240 -0.631 1.924", "H 3.073 1.225 0.187", "H 1.895 0.265 -1.675", "H 2.714 -1.150 0.095", "H -0.457 -2.025 -0.143"], "the products' complex": ["Si -1.263 -1.556 0.420", "Si 0.159 0.171 1.154", "Si 1.614 1.206 -0.379", "H -1.328 0.760 -2.060", "F 1.441 -1.103 1.368", "F -1.095 1.424 0.978", "H -0.684 -2.253 -0.767", "H -2.639 -1.129 0.033", "H -1.424 -2.608 1.469", "H 0.265 0.481 2.610", "H 1.955 0.279 -1.497", "H 2.915 1.563 0.264", "H 1.096 2.457 -1.007", "H -1.011 0.310 -2.586"]}, "run_times": ["search by a learned potential (OrbMol-v2) plus a model of solvation, 3 runs (11 to 14 atoms): 21 to 893 s each on 16 vCPUs (AMD EPYC).", "convergence of saddles, with the descents to their ends, by B3LYP-D4 in C-PCM water, in PySCF, 2 runs (14 atoms): 288 to 542 s each on 4 vCPUs (AMD EPYC).", "relaxation of the lowest candidates by B3LYP-D4 in C-PCM water, in PySCF, 9 runs (2 to 14 atoms): 12 to 379 s each on 4 vCPUs (AMD EPYC, Intel Xeon).", "vibrations by B3LYP-D4 in C-PCM water, in PySCF, 5 runs (14 atoms): 84 to 110 s each on 16 vCPUs (AMD EPYC, Intel Xeon).", "vibrations by B3LYP-D4 in C-PCM water, in PySCF, 5 runs (2 to 11 atoms): 4 to 182 s each on 4 vCPUs (AMD EPYC).", "search by a learned potential (OrbMol-v2) plus a model of solvation, 3 runs (2 to 3 atoms): 11 to 16 s each on 4 vCPUs (AMD EPYC).", "def2-TZVPD single points in PySCF, in four functionals in SMD water, and in ωB97M-V also in C-PCM and a vacuum, 10 runs (2 to 14 atoms): 5 to 203 s each on 4 vCPUs (AMD EPYC)."]}